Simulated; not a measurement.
{"formula": "KI", "space_group": "Fm-3m", "property": "the thermal expansion, the Grüneisen parameter, and the volume and bulk modulus when warm", "method": {"name": "quasi-harmonic phonons, starting from the crystal as relaxed in r²SCAN+rVV10", "program": "The DFT code; the learned potential PET-OMAD; the learned potential PET-MAD; the learned potential PET-OMat", "settings": {"functional": "r2SCAN", "axes": false}, "run_in": "r²SCAN+rVV10", "by_quantity": ["bulk modulus: r²SCAN+rVV10, Reuss's bound at 300 K", "Grüneisen parameter, linear thermal expansion: r²SCAN+rVV10, quasi-harmonic to first order, at 300 K", "heat capacity: r²SCAN+rVV10, quasi-harmonic to first order, at constant pressure, with the electrons' part, if any, at 300 K"], "in_general": "Phonons at a few wavevectors are calculated with the crystal pulled and pushed, after relaxing it in the chosen functional. Grüneisen's relation gives the expansion, at the volume of 0 K. Further anharmonicity and magnetic disorder are left out. For 50 simple crystals at 300 K, PBEsol and r²SCAN were typically 5–10% off measurement, and one time in ten a quarter off (Adachi, 2009; Corruccini and Gniewek, 1961; others). The DFT code gives the forces and stresses. Our own scripts take the compliance and the phonons by finite differences, and sum over the modes. Learned potentials, on structures that they relaxed, usually guide the choice of wavevectors and swelling.", "caveats": ["Learned potentials only chose its wavevectors and screened its stability.", "Here the full approximation takes each frequency as a straight line in the strain. In our test on seven cubic crystals, a fifth to a third of its rise over the first-order value came from that simplification.", "This first-order formula was chosen here over the full quasi-harmonic one because it matched measured expansions better, and this crystal may have been among those compared."]}, "caution": "Some of these results are doubtful; see the notes after them.", "structure": {"cell": {"a": 7.006}, "sites": [["K", "4a", 0, 0, 0], ["I", "4b", 0.5, 0.5, 0.5]], "relaxed_in": "r²SCAN+rVV10", "starting_structure": "a measured one from the Crystallography Open Database"}, "values": {"mean_linear_thermal_expansion_at_300_K_by_r²SCAN+rVV10_in_10⁻⁶/K": 35.7, "mean_linear_thermal_expansion_from_300_to_1000_K_by_r²SCAN+rVV10_in_10⁻⁶/K": null, "mean_Grüneisen_parameter_at_300_K_by_r²SCAN+rVV10": 1.54, "thermal_pressure_coefficient_at_300_K_by_r²SCAN+rVV10_in_MPa/K": 1.45, "Reuss_bulk_modulus_at_300_K_by_r²SCAN+rVV10_in_GPa": "12.1 (and 14.0 at 0 K without vibrations)", "heat_capacity_at_constant_pressure_at_300_K_by_r²SCAN+rVV10_in_J/(K·mol_of_atoms)": 25.8, "volume_at_300_K_with_vibrations_by_r²SCAN+rVV10_in_Å³_per_atom": "44.42 (and 42.98 without them)", "mean_linear_thermal_expansion_at_300_K_in_the_full_quasi-harmonic_approximation_by_r²SCAN+rVV10_in_10⁻⁶/K": null, "share_of_the_positive_part_of_the_expansion_at_300_K_that_modes_with_a_negative_Grüneisen_parameter_cancel_by_r²SCAN+rVV10_in_%": 0}, "notes_on_the_results": {"notes": ["Thermal expansion, quasi-harmonic to first order, in the DFT code with r²SCAN+rVV10. The phonons are frozen waves at 6 special wavevectors, in supercells of up to 12 atoms, with the crystal pulled and pushed by up to 0.8%. As a check, a set that samples the zone more coarsely (5 special wavevectors, in supercells of up to 8 atoms) gives a mean coefficient of 34.0 × 10⁻⁶/K and a mean Grüneisen parameter of 1.47. Both sets were chosen by the learned potentials PET-OMAD and PET-MAD, which give 54.3 and 38.2 × 10⁻⁶/K for the mean coefficient, on structures that the potentials relaxed and DFT didn't.", "At 300 K the mean linear coefficient is 35.7 × 10⁻⁶/K. The mean coefficient is 31.2 at 100 K, 34.9 at 200 K, 35.9 at 400 K and 36.1 at 500 K. By 700 K its mean length has changed by over 1.7%, beyond which this first-order theory isn't trusted. At face value, and if the crystal stays solid, it gives 36.2 at 700 K, 36.2 at 1000 K, 36.2 at 1300 K and an average of 36.1 from 300 to 1000 K, which isn't counted as a result. The modes and the stiffness are kept as at 0 K, so a real crystal's coefficient usually rises further when hot.", "At 300 K the coefficient is the mean Grüneisen parameter, 1.54, times the heat capacity, 0.94 J/(K cm³), over three times the bulk modulus, 13.6 GPa by Reuss's bound, all at the volume that zero-point motion gives at 0 K. The first two multiply to the thermal pressure coefficient, by which the pressure rises at fixed volume: 1.45 MPa/K. The full quasi-harmonic approximation, which lets the crystal soften as it swells, gives 46.1 × 10⁻⁶/K, which differs by over 15%, and so isn't counted as a result. In our test on alkali halides it was, in PBEsol, 30 to 60% above measurement, and in r²SCAN 10 to 25%, while the first-order value was within 10% in both. Here the full approximation takes each frequency as a straight line in the strain. In our test on seven cubic crystals, a fifth to a third of its rise over the first-order value came from that simplification.", "The lower half of the modes, at 48 cm⁻¹ on average and with 88% of their kinetic energy on I, have a Grüneisen parameter of 1.07, and add 12.5 × 10⁻⁶/K to the mean coefficient. For the upper half (112 cm⁻¹, 88% on K) those are 2.02 and 23.2. In the coarser set of wavevectors the parameters differ from these by up to 0.14, and the frequencies by up to 1%. No mode at these wavevectors has a negative Grüneisen parameter.", "Zero-point motion changes the static crystal's volume by +0.70%, and warming to 300 K by a further +2.65%, which makes 44.42 Å³ per atom. That takes the bulk modulus from the static crystal's 14.0 GPa to 12.1. The heat capacity at 300 K is 24.6 J/(K·mol of atoms) at constant volume, and 25.8 at constant pressure.", "The calculated modes' frequencies follow, in cm⁻¹ at the volume of 0 K, with each one's Grüneisen parameter under an even pressure in brackets. At q = (1/6, 1/6, 1/6), which stands for 7.4% of the zone: 2 × 26 (2.04), 32 (1.55), 2 × 107 (2.20), 140 (1.29). At L, which stands for 3.7% of the zone: 2 × 56 (2.10), 69 (1.46), 2 × 97 (2.13), 134 (1.29). At q = (1/2, 1/6, 1/6), which stands for 22.2% of the zone: 32 (0.94), 37 (0.92), 63 (1.89), 104 (2.14), 108 (2.23), 127 (1.46). At q = (1/2, 1/2, 1/6), which stands for 22.2% of the zone: 41 (0.55), 56 (2.10), 66 (1.63), 97 (2.14), 108 (2.20), 127 (1.44). At q = (5/6, 1/6, 1/6), which stands for 22.2% of the zone: 37 (0.44), 42 (0.46), 54 (0.20), 109 (2.27), 112 (2.25), 118 (2.06). At q = (5/6, 1/2, 1/6), which stands for 22.2% of the zone: 46 (0.38), 47 (0.39), 61 (1.71), 104 (2.08), 112 (2.27), 119 (1.89). Here q is in the reciprocal axes of the conventional cell.", "In DFT the crystal is stable at the wavevectors that were calculated, near the volume that zero-point motion gives it, and hasn't been tested elsewhere. It is stable throughout the zone in the learned potentials PET-OMAD, PET-MAD and PET-OMat, on structures that the potentials relaxed and DFT didn't. Left out are defects, melting and other changes of phase, and any anharmonicity beyond the modes' shift with strain."], "on_the_method": {"caveats": ["The full quasi-harmonic approximation, which lets the crystal soften as it swells and here, as a simplification, takes each frequency as a straight line in the strain, gives 46.1 × 10⁻⁶/K, which differs by over 15%, and so isn't counted as a result. In our test on alkali halides it was, in PBEsol, 30 to 60% above measurement, and in r²SCAN 10 to 25%, while the first-order value was within 10% in both."]}}, "run_times": {"this_calculation": ["The learned potential PET-OMAD, relaxation, and quasi-harmonic phonons in supercells (2-atom unit cell): 28 s on 4 vCPUs (AMD EPYC).", "The learned potential PET-MAD, relaxation, and quasi-harmonic phonons in supercells (2-atom unit cell): 22 s on 4 vCPUs (AMD EPYC).", "The learned potential PET-OMat, relaxation, and quasi-harmonic phonons in supercells (2-atom unit cell): 20 s on 4 vCPUs (AMD EPYC).", "r²SCAN+rVV10 single point, 38 runs: from 8 s (2 atoms, 7×7×7 k-mesh) to 13 min (12 atoms, 24 k-points, 531 eV cutoff) on 4 vCPUs (Intel Xeon), summing to 2.4 h.", "Together these used 9.5 vCPU-hours."]}}